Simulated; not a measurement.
{"formula": "SrLaMg2", "space_group": "P4/mmm", "property": "relaxed structure and formation energy", "method": {"name": "r²SCAN", "program": "dft", "known_error": "On alloys and other crystals with few anions or none in our tests, it missed measured formation enthalpies by 0.05 eV per atom and volumes by 1.5% on average. Its competing phases and elements may have used any of our builds. Put on one zero, their energies agreed within 0.13 meV per atom in nine of ten, but about one magnetic run in fifty ended in another state."}, "notes": ["A learned potential took the relaxation's first steps, and DFT finished it. No distortion of lower symmetry was looked for, except any that an order of spins or orbitals brings, so the crystal may be unstable against one.", "The hull is built from a list of measured and predicted phases of these elements, in the same method. Most of those were relaxed by a learned potential and then loosely by DFT, which in a few left the potential's cell as it was.", "The states at the Fermi level are averaged over about 0.1 eV.", "The formation energy is relative to fcc Sr (ferromagnetic in r²SCAN, unlike the real metal; the moments lower that metal by about 8 meV per Sr atom), double hcp La and hcp Mg."], "caution": "Some of these results are doubtful; see the notes after them.", "structure": {"cell": {"a": 4.111, "c": 8.118}, "sites": [["Sr", "1a", 0, 0, 0], ["La", "1b", 0, 0, 0.5], ["Mg", "2h", 0.5, 0.5, 0.2714]], "relaxed_in": "r²SCAN", "before_relaxation": {"source": "a calculated one from the Alexandria database", "space_group": "P4/mmm", "cell": {"a": 4.098, "c": 8.039}, "sites": [["Sr", "1a", 0, 0, 0], ["La", "1b", 0, 0, 0.5], ["Mg", "2h", 0.5, 0.5, 0.2723]]}}, "values": {"formation_energy_eV_per_atom": -0.078, "energy_above_hull_meV_per_atom": 35, "cohesive_energy_eV_per_atom": 2.36, "band_gap_eV": 0.0, "states_at_fermi_level_per_eV_per_atom": 0.79, "unenhanced_sommerfeld_coefficient_mJ_per_K2_per_mol_of_atoms": 1.86, "density_g_per_cm3": 3.33, "volume_Å3_per_atom": 34.3, "magnetic_order": "antiferromagnetic", "kind_of_order_is_decided_in_this_method": false, "net_moment_μB_per_formula_unit": 0.0, "dimensions_of_bonding": 3, "is_polar": false, "nearest_neighbours_Å": {"La–Mg": 3.45, "Sr–Mg": 3.65}, "neighbours": {"Sr": "8 Mg at 3.65 Å, 2 La at 4.06 Å and 4 Sr at 4.11 Å", "La": "8 Mg at 3.45 Å and 2 Sr at 4.06 Å", "Mg": "4 La at 3.45 Å, 4 Sr at 3.65 Å and 1 Mg at 3.71 Å"}, "lowest_mixture_of_other_formulas": [{"formula": "LaMg2", "space_group": "Fd-3m", "share_of_atoms": 0.75, "formation_energy_eV_per_atom": -0.15, "structure_is_from": "the Materials Project"}, {"formula": "Sr", "share_of_atoms": 0.25}], "energy_above_that_mixture_meV_per_atom": 35}, "notes_on_the_results": {"notes": ["Learned potentials relaxed some other structures of this formula and put them higher, and DFT didn't calculate them, so one may still be lower. The nearest is in space group Fm-3m, and is estimated to lie about 15 meV per atom higher.", "The relaxed crystal is itself among the listed phases, one from Alexandria.", "The magnetic order is undecided, since the lowest states are too close to rank with confidence. DFT often gives a metal weak moments that the real one lacks, so this one's may not be real."]}, "run_times": {"relaxation_and_ground_state": ["The learned potential PET-MAD, first guess at the structure, which DFT may not use (4 atoms): 11 s on 4 vCPUs (AMD EPYC).", "r²SCAN single point, 10 runs: from 7 s (4 atoms, 64 k-points, spin-polarised) to 22 s (8 atoms, 108 k-points, spin-polarised, light settings) on 4 vCPUs, summing to 2.2 min.", "r²SCAN single point, 2 runs (spin-polarised): 10 s (16 atoms, 54 k-points, light settings) and 19 s (8 atoms, 768 k-points) on 16 vCPUs (AMD EPYC).", "r²SCAN relaxation (4 atoms, 294 k-points, spin-polarised, 4 steps): 22 s on 4 vCPUs (AMD EPYC).", "r²SCAN relaxation (4 atoms, 1,536 k-points, spin-polarised, 4 steps): 13 s on 16 vCPUs (AMD EPYC).", "r²SCAN single point with band energies (8 atoms, 768 k-points, bands at 103 k-points, spin-polarised): 22 s on 16 vCPUs (AMD EPYC).", "Together these used 28 vCPU-minutes."]}}